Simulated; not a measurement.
{"formula": "Au4BiSb", "space_group": "F-43m", "property": "Mössbauer parameters", "of": {"nucleus": "121Sb"}, "method": {"name": "r²SCAN", "program": "dft", "known_error": "In our tests its isomer shifts missed 16 measured ones by 0.5 mm/s on average, and its quadrupole couplings missed 83 measured ones of various elements, three of them Sb's, by 10% in the median."}, "notes": ["The parameters are for atoms at rest. Velocities are for the γ ray of 37.13 keV.", "The isomer shift is against InSb, from the density at the nucleus by a straight line that is fitted to the measured shifts of 16 sites. In our tests that line put InSb itself at +0.47 mm/s, and not at zero. How well it ranks similar crystals hasn't been tested.", "The values leave out spin–orbit coupling."], "values": {"sites": {"Sb": {"isomer_shift_mm_per_s": -5.68, "quadrupole_coupling_mm_per_s": 0}}}, "structure": {"cell": {"a": 7.984}, "sites": [["Au", "16e", 0.625, 0.625, 0.625], ["Bi", "4a", 0, 0, 0], ["Sb", "4c", 0.25, 0.25, 0.25]], "relaxed_in": "r²SCAN", "starting_structure": "a calculated one from the Alexandria database"}, "ground_state": {"method": "r²SCAN", "program": "dft", "energy_above_hull_meV_per_atom": 103, "magnetic_order": "none"}, "notes_on_the_results": {"notes": ["By Löwdin's projections, Sb's valence shell holds 1.96 s and 3.26 p electrons. These counts move charge from anions to cations, so they compare only between sites with like neighbours, and to about 0.03 electron. In a few test crystals an s electron was worth about −19 mm/s of shift, and a p electron +1."]}, "run_times": {"this_property": ["r²SCAN single point with electric field gradients, 2 runs (6 atoms): 22 s (11×11×11 k-mesh) and 41 s (15×15×15 k-mesh) on 4 vCPUs (Intel Xeon).", "r²SCAN single point (6 atoms, 9×9×9 k-mesh): 24 s on 4 vCPUs (Intel Xeon).", "Together these used 5.8 vCPU-minutes."]}}